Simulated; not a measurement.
{"formula": "Ta3N5", "space_group": "Cmcm", "property": "spin–orbit splittings at the band edges", "method": {"name": "r²SCAN with spin–orbit coupling", "program": "dft", "known_error": "In our tests on 11 semiconductors with no atom heavier than tellurium, r²SCAN's split-off energies were typically 5% under the measured ones (in Carrier and Wei, arXiv:cond-mat/0403409), while its gaps are usually too narrow, and its spin splittings have had only one test against measurement (Sakano et al., arXiv:1205.3005)."}, "notes": ["The bands, and so the gap, were made self-consistent with spin–orbit coupling, with no atom moved.", "The crystal has an inversion, which with time reversal keeps every level twofold, so no band's spins are split.", "Coordinates of k are in the reciprocal axes of the conventional cell.", "The remaining notes are on the crystal's structure and ground state.", "The gap in r²SCAN is typically 20 to 30% too narrow, by our tests."], "structure": {"cell": {"a": 3.873, "b": 10.261, "c": 10.296}, "sites": [["Ta", "4c", 0, 0.1968, 0.25], ["Ta", "8f", 0, 0.1333, 0.56], ["N", "4c", 0, 0.763, 0.25], ["N", "8f", 0, 0.047, 0.1188], ["N", "8f", 0, 0.3079, 0.0741]], "relaxed_in": "r²SCAN", "starting_structure": "a measured one from the Crystallography Open Database"}, "values": {"r²SCAN_gap_without_the_coupling_eV": 1.6, "r²SCAN_gap_with_the_coupling_eV": 1.61, "valence_top_at": "near k = (0.28, 0, 0)", "conduction_bottom_at": "zone-boundary point k = (0, 1, 0)", "valence_spin_splitting_meV": 0, "valence_spin_splitting_coefficient_α_eV_Å": 0, "conduction_spin_splitting_meV": 0, "conduction_spin_splitting_coefficient_α_eV_Å": 0}, "ground_state": {"method": "r²SCAN", "program": "dft", "energy_above_hull_meV_per_atom": 0, "magnetic_order": "none"}, "notes_on_the_results": {"notes": ["Without the coupling, neither edge is a threefold level that lies clear of the other bands, so no split-off energy is given."]}, "run_times": {"this_property": ["r²SCAN+SOC single point with band energies (16 atoms, 48 k-points, with a search for the band edges): 2.3 min on 16 vCPUs (Intel Xeon)."]}}